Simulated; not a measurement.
{"formula": "AgPtO2", "space_group": "P2/m", "property": "point defect", "of": {"defect": "F on O's site", "site": ["O", "2n", 0.4119, 0.5, 0.769]}, "method": {"name": "HSE06 supercell at one k-point, with the atoms held where r²SCAN left them after a search in PBEsol, and corrected for its size", "program": "VASP 6.6.1, with our DFT code for the band gap and the permittivities, and pydefect 0.10.1 for the correction"}, "notes": ["Only the nearest neighbours are listed, so longer bonds may be left out.", "A shallow level's depth isn't the hybrid's own, since the model takes its mass and permittivity from the study in r²SCAN.", "The remaining notes are on the crystal's structure and ground state.", "r²SCAN puts Cu's and Ag's filled d levels too high, so such a compound's gap is typically 0.8 to 1.5 eV too narrow, and can close."], "caution": "Some of these results are doubtful; see the notes after them.", "values": {"host_band_gap_eV": 1.66, "stable_charges": [1, 0], "transition_levels": [{"charges": "+1/0", "above_valence_band_eV": 1.61, "below_conduction_band_eV": 0.04, "kind": "shallow donor"}]}, "structure": {"cell": {"a": 6.244, "b": 3.091, "c": 6.358, "beta": 117.71}, "sites": [["Ag", "1a", 0, 0, 0], ["Ag", "1c", 0, 0, 0.5], ["Pt", "1d", 0.5, 0, 0], ["Pt", "1h", 0.5, 0.5, 0.5], ["O", "2m", 0.2666, 0, 0.3667], ["O", "2n", 0.4119, 0.5, 0.769]], "relaxed_in": "r²SCAN", "starting_structure": "a calculated one from the Materials Project"}, "ground_state": {"method": "r²SCAN", "program": "our DFT code", "energy_above_hull_meV_per_atom": 23, "magnetic_order": "none"}, "notes_on_the_results": {"notes": ["Charges from +1 to −1 were calculated, in a supercell of 72 atoms whose images lie 10.8 Å apart. There, at one mean-value k-point, away from Γ, VASP relaxed ten defect structures with PBEsol, and then, with r²SCAN, the best at each charge that the defect held. A relaxation stops, often at its first step in the second functional, once it is predicted to gain under 4 meV more in the first or 8 meV in the second, and that gain is counted. One that runs out of steps may have up to 50 meV left. The size correction (after Kumagai and Oba) uses a static permittivity of 12.5 to 16.0 by axis. Of two sites it is on the one that is lowest at a charge of +1, by 0.14 eV in PBEsol. Its other charges were started only there, and on another site its levels may differ.", "VASP then ran HSE06 on two of the defect's structures and on the perfect cell, with the atoms held. Those are the states that were stable in r²SCAN or might become so, and the hybrid hasn't tested any other charge. The valence-band top is the perfect cell's highest level, moved by r²SCAN's step from its k-point to the true top, and the gap of 1.7 eV is HSE06's by our DFT code. These values leave out spin–orbit coupling, which hardly changes the ground state's gap.", "As the Fermi level rises through the gap, the defect's charge goes from +1 to 0. (+1/0) is shallow: no deeper state of its electron was found, and a hydrogen-like model with a calculated band mass of 0.64 free-electron masses binds it by roughly 0.045 eV. No negative state was found to be stable in the gap.", "Counting from the valence-band top, the study from r²SCAN's energies, in the same gap, has (+1/0) shallow, about 0.045 eV from the conduction-band bottom by a hydrogen-like model.", "At a charge of +1, it has 3 Pt at 2.11 Å, where O had 3 Pt at 2.02 Å.", "At a charge of 0, HSE06 leaves a force of 1.9 eV/Å, net of any in the perfect cell, on an atom of a localised state that misses being stable by 0.05 eV, so that state might gain up to some tenths of an eV by relaxing.", "This method can miss carriers that trap themselves on low-spin Co in its oxides, so it may miss one on Pt here, and a shallow level may in truth be deep. At a charge of −1 the extra electrons spread widely from each of the search's usual starting structures that settled in PBEsol, whose conduction band lies too low. So three distorted starting structures were relaxed again at a k-point where that band lies 0.31 eV higher. None gave a settled structure with those electrons localised in the gap. A DX centre isn't ruled out.", "The remaining notes are on the crystal's structure and ground state.", "Learned potentials relaxed some other structures of this formula and put them higher, and DFT didn't calculate them, so one may still be lower."], "on_the_method": {"known_error": "Twenty donors' levels were 0.13 eV from measured ones on average, but the eight deeper than 0.1 eV were 0.3 off and the worst 1.2."}}, "run_times": {"this_property": ["Our DFT code, r²SCAN single point (8 atoms, 96 k-points): 9 s on 4 vCPUs (Intel Xeon Platinum 8488C).", "Our DFT code, HSE06 single point with band energies (8 atoms, 150 k-points, bands at 5 k-points): 88 s on 16 vCPUs (AMD EPYC).", "Our DFT code, r²SCAN single point with band energies (8 atoms, 192 k-points, bands at 4 k-points): 9 s on 4 vCPUs (Intel Xeon).", "Our DFT code, r²SCAN DFPT Γ-point phonons, permittivity and Born charges with their ground state (8 atoms, 200 k-points, further k-points of its own for the field's response): 5 s on one H100 GPU.", "pydefect, finite-size charge corrections, 12 runs: 2 to 3 s each on 4 vCPUs, summing to 25 s.", "Its runs, timed or not, include those on the perfect crystal, and the semilocal search for the defect's structures."]}}